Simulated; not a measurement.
{"formula": "PbTiO3", "space_group": "Cc", "property": "effective masses", "method": {"name": "r²SCAN without spin–orbit coupling or phonons, as the bare bands' conductivity masses, averaged over each edge's carriers at 300 K", "program": "The DFT code and BoltzTraP2 26.3.1", "known_error": "In our tests against HSE06 with spin–orbit coupling, r²SCAN's mean masses were 8% off for the electrons of 12 semiconductors and 13% off for the holes of nine, which were mostly too light."}, "notes": ["A carrier's mass is the harmonic mean over directions.", "The distance to the next band is the least at one k-point, among the states within 0.1 eV of the edge.", "Spin–orbit coupling on its heavy atoms can change the masses markedly.", "Coordinates of k are in the reciprocal axes of the conventional cell.", "The remaining notes are on the crystal's structure and ground state.", "The gap in r²SCAN is typically 20 to 30% too narrow, by our tests.", "With spin–orbit coupling a gap in r²SCAN is usually too narrow, so it needn't be nearer the real one than the gap without."], "caution": "Some of these results are doubtful; see the notes after them.", "structure": {"cell": {"a": 9.606, "b": 10.926, "c": 7.23, "beta": 128.17}, "sites": [["Pb", "4a", 0, 0.0277, 0], ["Pb", "4a", 0.2241, 0.2384, 0.4698], ["Ti", "4a", 0.1277, 0.4715, 0.9655], ["Ti", "4a", 0.4093, 0.2372, 0.0218], ["O", "4a", 0.0269, 0.3764, 0.4415], ["O", "4a", 0.1918, 0.4467, 0.2792], ["O", "4a", 0.1911, 0.1938, 0.776], ["O", "4a", 0.357, 0.3878, 0.1123], ["O", "4a", 0.4306, 0.3526, 0.8063], ["O", "4a", 0.457, 0.1341, 0.2714]], "relaxed_in": "r²SCAN", "starting_structure": "a calculated one from the Alexandria database"}, "values": {"electron_mass_mₑ": 0.95, "electron_masses_by_direction_mₑ": {"along b": 0.62, "at 6° from the normal to the ab plane": 0.81, "at 6° from a": 3.3}, "electron_density_of_states_mass_mₑ": 1.1, "effective_density_of_conduction_states_at_300_K_per_cm3": 2.8e+19, "conduction_bottom_at": "Γ", "distance_to_the_next_conduction_band_eV": 0.3, "hole_mass_mₑ": 2.4, "hole_masses_by_direction_mₑ": {"normal to the ab plane": 1.4, "along b": 1.9, "along a": 36}, "hole_density_of_states_mass_mₑ": 11, "effective_density_of_valence_states_at_300_K_per_cm3": 8.7e+20, "valence_top_at": "near k = (0.01, 0.6, −0.29)", "distance_to_the_next_valence_band_eV": 0.0}, "ground_state": {"method": "r²SCAN", "program": "dft", "energy_above_hull_meV_per_atom": 85, "magnetic_order": "none"}, "notes_on_the_results": {"notes": ["HSE06 puts the valence top at zone-boundary point k = (0.5, 0.5, 0), so the holes' masses may differ from these.", "The remaining notes are on the crystal's structure and ground state.", "The crystal lies 85 meV per atom above another structure of this formula, a measured one (COD 2107521) in space group P4mm."]}, "run_times": {"this_property": ["r²SCAN single point with band energies, 6 runs (20 atoms, 36 k-points): from 23 s (bands at 54 k-points) to 70 s (bands at 320 k-points) on 16 vCPUs, summing to 4.3 min.", "r²SCAN single point with band energies (20 atoms, 36 k-points, bands at 1 k-point): 24 s on 4 vCPUs (Intel Xeon).", "BoltzTraP2, band interpolation and Boltzmann transport (20 atoms, 8 bands, 710 irreducible k-points): 32 s on 4 vCPUs (AMD EPYC).", "Together these used 73 vCPU-minutes."]}}